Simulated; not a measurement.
{"formula": "Cs3K3HgF8", "space_group": "R-3m", "property": "spin–orbit splittings at the band edges", "method": {"name": "r²SCAN with spin–orbit coupling", "program": "dft", "known_error": "In our tests on 11 semiconductors with no atom heavier than tellurium, r²SCAN's split-off energies were typically 5% under the measured ones (in Carrier and Wei, arXiv:cond-mat/0403409), while its gaps are usually too narrow, and its spin splittings have had only one test against measurement (Sakano et al., arXiv:1205.3005)."}, "notes": ["The bands, and so the gap, were made self-consistent with spin–orbit coupling, with no atom moved.", "The crystal has an inversion, which with time reversal keeps every level twofold, so no band's spins are split.", "Coordinates of k are in the reciprocal axes of the conventional cell.", "The remaining notes are on the crystal's structure and ground state.", "The gap of a halide in r²SCAN is typically 25 to 35% too narrow, by our tests.", "With spin–orbit coupling a gap in r²SCAN is usually too narrow, so it needn't be nearer the real one than the gap without."], "values": {"r²SCAN_gap_without_the_coupling_eV": 3.9, "r²SCAN_gap_with_the_coupling_eV": 3.78, "valence_top_at": "zone-boundary point k = (0, 0, 1.5)", "conduction_bottom_at": "Γ", "valence_spin_splitting_meV": 0, "valence_spin_splitting_coefficient_α_eV_Å": 0, "conduction_spin_splitting_meV": 0, "conduction_spin_splitting_coefficient_α_eV_Å": 0}, "structure": {"cell": {"a": 7.767, "c": 20.067}, "sites": [["Cs", "9d", 0.5, 0, 0.5], ["K", "9e", 0.5, 0, 0], ["Hg", "3a", 0, 0, 0], ["F", "6c", 0, 0, 0.2614], ["F", "18h", 0.1462, 0.8538, 0.0633]], "relaxed_in": "r²SCAN", "starting_structure": "a calculated one from the Alexandria database"}, "ground_state": {"method": "r²SCAN", "program": "dft", "energy_above_hull_meV_per_atom": 37, "magnetic_order": "none"}, "notes_on_the_results": {"notes": ["Without the coupling, neither edge is a threefold level that lies clear of the other bands, so no split-off energy is given."]}, "run_times": {"this_property": ["r²SCAN+SOC single point with band energies (15 atoms, 3×3×3 k-mesh, with a search for the band edges over many further k-points): 13 s on 16 vCPUs (Intel Xeon)."]}}